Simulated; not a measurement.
{"formula": "TaFe2Ru", "space_group": "F-43m", "property": "Mössbauer parameters", "of": {"nucleus": "99Ru"}, "method": {"name": "r²SCAN", "program": "dft", "known_error": "In our tests its isomer shifts missed 11 measured ones by 0.06 mm/s on average, of a range of 1.9."}, "notes": ["The parameters are for atoms at rest. Velocities are for the γ ray of 89.4 keV.", "The hyperfine field rests on the calculated magnetic order, leaves out its orbital and dipolar parts, which can be as large, and isn't given as a value. In our tests on two oxides, with parallel spins, it was 0.9 and 2.9 times the measured one.", "The isomer shift is against Ru metal, from the density at the nucleus by a straight line that is fitted to the measured shifts of 11 sites. Four of those are complex ions, which we calculated in salts of our own choice.", "The values leave out spin–orbit coupling.", "The remaining notes are on the crystal's structure and ground state.", "r²SCAN puts the magnetic metals Cr, Fe and Co too low in energy beside many of their compounds, so one that has been made can seem unstable, most of all where that element is among its competing phases.", "r²SCAN can give a metal moments that are too large, or that the real one lacks, and can choose the wrong order."], "values": {"sites": {"Ru": {"isomer_shift_mm_per_s": 0.03, "quadrupole_coupling_mm_per_s": 0, "contact_hyperfine_field_T": null}}}, "structure": {"cell": {"a": 6.038}, "sites": [["Ta", "4a", 0, 0, 0], ["Fe", "4b", 0.5, 0.5, 0.5], ["Fe", "4c", 0.25, 0.25, 0.25], ["Ru", "4d", 0.75, 0.75, 0.75]], "relaxed_in": "r²SCAN", "starting_structure": "a calculated one from the Open Quantum Materials Database"}, "ground_state": {"method": "r²SCAN", "program": "dft", "energy_above_hull_meV_per_atom": 66, "magnetic_order": "ferromagnetic"}, "notes_on_the_results": {"notes": ["At Ru the calculation gives a contact hyperfine field of −43.6 T, counted as positive along the crystal's net spin moment.", "By Löwdin's projections, Ru's d orbitals hold 7.45 electrons. These counts move charge from anions to cations, so they compare only between sites with like neighbours, and to about 0.03 electron."]}, "run_times": {"this_property": ["r²SCAN single point with electric field gradients (4 atoms, 26×26×26 k-mesh, spin-polarised): 53 s on 16 vCPUs (AMD EPYC).", "r²SCAN single point with electric field gradients (4 atoms, 19×19×19 k-mesh, spin-polarised): 71 s on 4 vCPUs (AMD EPYC).", "r²SCAN single point (4 atoms, 16×16×16 k-mesh, spin-polarised): 46 s on 4 vCPUs (AMD EPYC).", "Together these used 22 vCPU-minutes."]}}